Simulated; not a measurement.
{"formula": "C15H15NO4S", "space_group": "P-1", "property": "relaxed structure and formation energy", "method": {"name": "r²SCAN+rVV10", "program": "dft", "known_error": "On molecular and organic crystals with hydrogen in our tests, none with a Hubbard U, it put 14 formation energies 0.1 eV per atom below their measured enthalpies, and made volumes 5% too small, on average. Its competing phases and elements may have used any of our builds. Put on one zero, their energies agreed within 0.13 meV per atom in nine of ten, but about one magnetic run in fifty ended in another state."}, "notes": ["The hull is built from a list of measured and predicted phases of these elements, in the same method. Most of those were relaxed by a learned potential and then loosely by DFT, which in a few left the potential's cell as it was.", "The formation energy leaves out zero-point energy, which matters with so much hydrogen, and in our tests those of compounds rich in N–H bonds lay 0.06 to 0.19 eV per atom below their measured enthalpies.", "The cohesive energy is relative to free atoms, and not to free molecules.", "An organic compound can lie far above the hull and still keep, since its bonds change only over high barriers.", "The groups are judged by their atoms' distances, and leave out bonds to metals.", "A label such as C1 counts that element's sites, in the structure's order.", "The formation energy is relative to graphite, H₂ molecules, O₂ molecules, N₂ molecules and orthorhombic S₈.", "Our list of phases has no other structure of this formula, so none was compared.", "In a crystal of molecules, the gap in r²SCAN+rVV10 was typically 35 to 45% narrower than by G₀W₀ in our tests."], "values": {"formation_energy_eV_per_atom": -0.237, "energy_above_hull_meV_per_atom": 204, "cohesive_energy_eV_per_atom": 4.96, "band_gap_eV": 3.53, "gap_is_direct": false, "least_direct_gap_eV": 3.55, "density_g_per_cm3": 1.49, "volume_Å3_per_atom": 9.47, "magnetic_order": "none", "covalent_groups_of_non_metals_per_formula_unit": {"C15H15NO4S": 1}, "dimensions_of_bonding": 0, "is_polar": false, "nearest_neighbours_Å": {"H–N": 1.01, "C–H": 1.08, "C–O": 1.23, "C–N": 1.37, "C–C": 1.38, "O–S": 1.43}, "neighbours": {"C1, C4, C6, C7, C8, C9, C10 and C12": "1 H at 1.08 Å and 2 C at 1.38 to 1.40 Å (C–C–C 119 to 121°)", "C2": "2 C at 1.38 and 1.40 Å and 1 O at 1.40 Å", "C3": "1 N at 1.40 Å and 2 C at 1.40 Å", "C5": "2 C at 1.39 Å (121° apart) and 1 S at 1.75 Å", "C11": "1 O at 1.23 Å, 1 N at 1.37 Å and 1 C at 1.50 Å", "C13 and C15": "3 H at 1.09 Å and 1 C at 1.49 to 1.50 Å", "C14": "3 C (2 at 1.40 and 1 at 1.49 Å)", "H1, H2, H4, H5, H6, H7, H8, H9, H10, H11, H12, H13, H14 and H15": "1 C at 1.08 to 1.09 Å", "H3": "1 N at 1.01 Å, facing 1 O at 2.16 Å (N–H···O 169°)", "O1": "1 C at 1.40 Å and 1 S at 1.63 Å (C–O–S 117°)", "O2 and O3": "1 S at 1.43 Å", "O4": "1 C at 1.23 Å", "N": "1 H at 1.01 Å and 2 C at 1.37 and 1.40 Å (C–N–C 128°)", "S": "3 O (2 at 1.43 and 1 at 1.63 Å, the nearest two 120° apart) and 1 C at 1.75 Å"}, "lowest_mixture_of_other_formulas": [{"formula": "C", "share_of_atoms": 0.396}, {"formula": "H2O", "space_group": "R-3", "share_of_atoms": 0.333, "formation_energy_eV_per_atom": -1.067, "structure_is_from": "the Materials Project"}, {"formula": "(NH4)2S", "space_group": "Fm-3m", "share_of_atoms": 0.115, "formation_energy_eV_per_atom": -0.377, "structure_is_from": "OQMD"}, {"formula": "CH4", "space_group": "I-43m", "share_of_atoms": 0.104, "formation_energy_eV_per_atom": -0.258, "structure_is_from": "the Materials Project"}, {"formula": "(NH4)2S5", "space_group": "P2_1/c", "share_of_atoms": 0.052, "formation_energy_eV_per_atom": -0.3, "structure_is_from": "the Materials Project"}], "energy_above_that_mixture_meV_per_atom": 204}, "structure": {"cell": {"a": 8.492, "b": 8.612, "c": 10.244, "alpha": 110.16, "beta": 97.11, "gamma": 98.95}, "sites": [["C", "2i", 0.0346, 0.0197, 0.2014], ["C", "2i", 0.0772, 0.8003, 0.3368], ["C", "2i", 0.0687, 0.1426, 0.6644], ["C", "2i", 0.0868, 0.0294, 0.7329], ["C", "2i", 0.1194, 0.5834, 0.778], ["C", "2i", 0.1791, 0.9634, 0.2066], ["C", "2i", 0.1729, 0.5508, 0.8983], ["C", "2i", 0.2013, 0.8542, 0.2769], ["C", "2i", 0.2248, 0.6753, 0.7238], ["C", "2i", 0.3344, 0.6132, 0.9653], ["C", "2i", 0.3408, 0.1751, 0.5996], ["C", "2i", 0.3849, 0.7382, 0.7935], ["C", "2i", 0.3863, 0.217, 0.0083], ["C", "2i", 0.442, 0.7089, 0.9152], ["C", "2i", 0.4416, 0.2654, 0.5259], ["H", "2i", 0.0154, 0.1043, 0.1461], ["H", "2i", 0.0909, 0.4785, 0.9395], ["H", "2i", 0.1512, 0.2717, 0.5426], ["H", "2i", 0.1809, 0.6986, 0.6302], ["H", "2i", 0.198, 0.9843, 0.7355], ["H", "2i", 0.2742, 1.0029, 0.1563], ["H", "2i", 0.3141, 0.8116, 0.2854], ["H", "2i", 0.301, 0.2516, 0.0793], ["H", "2i", 0.3692, 0.3054, 0.4529], ["H", "2i", 0.3582, 0.2583, 0.9206], ["H", "2i", 0.3762, 0.5899, 0.0598], ["H", "2i", 0.3654, 0.0787, 0.9638], ["H", "2i", 0.4662, 0.8136, 0.7538], ["H", "2i", 0.4768, 0.6223, 0.3932], ["H", "2i", 0.4844, 0.8188, 0.5294], ["O", "2i", 0.0967, 0.687, 0.4055], ["O", "2i", 0.122, 0.4152, 0.4077], ["O", "2i", 0.1833, 0.4864, 0.2019], ["O", "2i", 0.3969, 0.0887, 0.6592], ["N", "2i", 0.1856, 0.2015, 0.5982], ["S", "2i", 0.0843, 0.4902, 0.3062]], "relaxed_in": "r²SCAN+rVV10", "before_relaxation": {"source": "a measured one from the Crystallography Open Database", "space_group": "P-1", "cell": {"a": 8.56, "b": 8.755, "c": 10.512, "alpha": 110.47, "beta": 97.3, "gamma": 98.32}, "sites": [["C", "2i", 0.0229, 0.014, 0.2101], ["C", "2i", 0.0704, 0.7953, 0.3369], ["C", "2i", 0.0744, 0.1482, 0.6612], ["C", "2i", 0.0957, 0.0356, 0.7254], ["C", "2i", 0.1189, 0.5835, 0.7776], ["C", "2i", 0.1666, 0.9587, 0.2125], ["C", "2i", 0.1723, 0.5564, 0.8972], ["C", "2i", 0.192, 0.8494, 0.2783], ["C", "2i", 0.2221, 0.6702, 0.7224], ["C", "2i", 0.3321, 0.6196, 0.9628], ["C", "2i", 0.3453, 0.19, 0.6018], ["C", "2i", 0.3803, 0.7338, 0.7907], ["C", "2i", 0.391, 0.2167, 0.014], ["C", "2i", 0.4376, 0.7098, 0.9116], ["C", "2i", 0.4401, 0.2721, 0.5235], ["H", "2i", 0.0052, 0.0873, 0.1636], ["H", "2i", 0.1009, 0.4959, 0.9331], ["H", "2i", 0.1546, 0.2593, 0.5421], ["H", "2i", 0.1846, 0.6855, 0.6396], ["H", "2i", 0.1916, 0.9928, 0.7251], ["H", "2i", 0.2472, 0.9954, 0.1693], ["H", "2i", 0.2909, 0.8125, 0.2829], ["H", "2i", 0.3182, 0.2582, 0.077], ["H", "2i", 0.3659, 0.2946, 0.4563], ["H", "2i", 0.3704, 0.249, 0.9341], ["H", "2i", 0.3702, 0.6011, 0.044], ["H", "2i", 0.3725, 0.0951, 0.9826], ["H", "2i", 0.4514, 0.7948, 0.7548], ["H", "2i", 0.491, 0.623, 0.4116], ["H", "2i", 0.493, 0.8019, 0.5252], ["O", "2i", 0.0928, 0.6816, 0.4029], ["O", "2i", 0.1225, 0.4156, 0.4022], ["O", "2i", 0.1802, 0.4877, 0.2033], ["O", "2i", 0.4068, 0.1173, 0.6685], ["N", "2i", 0.1882, 0.2065, 0.5944], ["S", "2i", 0.0835, 0.4907, 0.3049]]}}, "measured": ["Measured at 103 K: a = 8.560 Å, b = 8.755 Å, c = 10.512 Å, α = 110.47°, β = 97.30° and γ = 98.32° (Journal of Organic Chemistry, 2010; COD 4025432). The relaxed volume is 4.9% smaller. In the measured cell, the relaxed fractional coordinates put every atom but H within 0.24 Å of its measured place, and every H within 0.30 Å. A measured place of H is often rough, above all where it was found with X-rays, which hardly see H and put it too near the atom that it is bonded to."], "notes_on_the_results": {"notes": ["DFT reaches this structure both by itself and after a learned potential has taken the relaxation's first steps. No distortion of lower symmetry was looked for, except any that an order of spins or orbitals brings, so the crystal may be unstable against one.", "The strongest bonds, judged by their lengths, form separate C₁₅H₁₅O₄NS groups, and the shortest contact between those is H–H at 2.10 Å. Between atoms other than H it is O–O at 3.07 Å.", "No moments survive from a start with parallel spins.", "The band gap is indirect, from the zone-boundary point k = (0.5, 0, −0.5) to the zone-boundary point k = (0.5, −0.5, 0). The least direct gap lies at a point near k = (−0.49, 0.27, 0.4). Here k is in the reciprocal axes of the conventional cell."]}, "run_times": {"relaxation_and_ground_state": ["The learned potential PET-MAD, first guess at the structure, which DFT may not use (72 atoms): 40 s on 4 vCPUs (Intel Xeon).", "r²SCAN+rVV10 single point, 2 runs (72 atoms, 18 k-points, spin-polarised): 25 to 41 s each on 16 vCPUs (Intel Xeon).", "r²SCAN+rVV10 relaxation, 4 runs (72 atoms): from 28 s (18 k-points, 2 steps) to 97 s (18 k-points, 17 steps) on 16 vCPUs (Intel Xeon), summing to 3.6 min.", "r²SCAN+rVV10 single point with band energies, 3 runs (72 atoms, 18 k-points): from 18 s (bands at 15 k-points) to 51 s (bands at 70 k-points) on 16 vCPUs (Intel Xeon), summing to 1.8 min.", "Together these used 1.8 vCPU-hours."]}}